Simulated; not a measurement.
{"formula": "TaCoNi2", "space_group": "Pmmn", "property": "Bader charges", "method": {"name": "r²SCAN, with Bader's analysis of the density", "program": "our DFT code", "known_error": "In our tests on over 100 crystals, our DFT code's and VASP's mean charges of an element differed by 0.01 e in the median, and by about 0.3 e at most, in perchlorates, where our DFT code's match a calculation with all the electrons."}, "notes": ["A Bader charge is not an oxidation state: in a salt it's usually smaller, and in an alloy it also counts how the atoms share the space.", "Our own script averages the atoms' charges, and gives any maximum of the density on a bond between two like atoms of a non-metal or metalloid to those atoms.", "Electrons between the atoms, as in an electride, count as an atom's unless the density has a maximum there.", "The values leave out spin–orbit coupling.", "The remaining notes are on the crystal's structure and ground state.", "r²SCAN puts the magnetic metals Cr, Fe and Co too low in energy beside many of their compounds, so one that has been made can seem unstable, most of all where that element is among its competing phases.", "r²SCAN can give a metal moments that are too large, or that the real one lacks, and can choose the wrong order."], "values": {"mean_charges_e": {"Ta": 1.32, "Co": -0.3, "Ni": -0.51}, "mean_basin_volumes_Å3": {"Ta": 12.7, "Co": 11.7, "Ni": 12.0}}, "structure": {"origin_choice": 2, "cell": {"a": 4.171, "b": 5.089, "c": 4.547}, "sites": [["Ta", "2a", 0.25, 0.25, 0.1495], ["Co", "2b", 0.25, 0.75, 0.1881], ["Ni", "4e", 0.25, 0.003, 0.6569]], "relaxed_in": "r²SCAN", "starting_structure": "a calculated one from the Alexandria database"}, "ground_state": {"method": "r²SCAN", "program": "our DFT code", "energy_above_hull_meV_per_atom": 4, "magnetic_order": "antiferromagnetic"}, "run_times": {"this_property": ["Our DFT code, r²SCAN single point with Bader charges (16 atoms, 448 k-points, spin-polarised): 52 s on 16 vCPUs (Intel Xeon)."]}}